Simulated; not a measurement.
{"formula": "BiHP4O12", "space_group": "P-1", "property": "elastic stiffness", "method": {"name": "r²SCAN, from the stresses under strains of about 1% with the atoms relaxed, at 0 K", "program": "dft", "known_error": "In our tests of r²SCAN on semiconductors and insulators without moments, the bulk modulus was typically 6% from the measured one (167 crystals), and the shear modulus 4%, mostly too high (57)."}, "notes": ["The constants are the independent ones, in Voigt's notation, with x along a and y in the plane of a and b.", "The first three moduli are a polycrystal's, as Hill's means of Reuss's and Voigt's bounds, and they give the sound speeds and the Debye temperature. The hydrostatic bulk modulus is a single crystal's, in the limit of zero pressure. The minimum conductivity is Cahill's estimate of what vibrations alone would carry in the same solid fully disordered, at high temperature, and isn't the crystal's.", "An elastically stable crystal can still have unstable vibrations.", "The values leave out spin–orbit coupling.", "The remaining notes are on the crystal's structure and ground state.", "With spin–orbit coupling a gap in r²SCAN is usually too narrow, so it needn't be nearer the real one than the gap without."], "caution": "Some of these results are doubtful; see the notes after them.", "structure": {"cell": {"a": 7.106, "b": 8.645, "c": 8.877, "alpha": 98.75, "beta": 112.02, "gamma": 107.86}, "sites": [["Bi", "2i", 0.0966, 0.2636, 0.261], ["H", "2i", 0.482, 0.8579, 0.7583], ["P", "2i", 0.0795, 0.3855, 0.6599], ["P", "2i", 0.2073, 0.1921, 0.893], ["P", "2i", 0.3884, 0.7104, 0.42], ["P", "2i", 0.4304, 0.8708, 0.1591], ["O", "2i", 0.0416, 0.0305, 0.7563], ["O", "2i", 0.1125, 0.5678, 0.696], ["O", "2i", 0.1734, 0.3156, 0.5547], ["O", "2i", 0.1709, 0.3526, 0.8421], ["O", "2i", 0.1793, 0.7372, 0.4252], ["O", "2i", 0.1927, 0.8009, 0.0421], ["O", "2i", 0.2414, 0.2122, 0.0716], ["O", "2i", 0.3226, 0.5407, 0.3012], ["O", "2i", 0.4331, 0.9385, 0.8092], ["O", "2i", 0.4429, 0.2393, 0.3985], ["O", "2i", 0.4494, 0.2286, 0.9026], ["O", "2i", 0.4783, 0.8585, 0.3452]], "relaxed_in": "r²SCAN", "starting_structure": "a measured one from the Crystallography Open Database"}, "values": {"bulk_modulus_GPa": 35.9, "shear_modulus_GPa": 28.7, "young_modulus_GPa": 67.9, "poisson_ratio": 0.18, "elastically_stable": true, "elastic_constants_GPa": {"C11": 104, "C12": 3.6, "C13": 29.4, "C22": 75.3, "C23": 16.6, "C33": 94.8, "C44": 26.0, "C55": 35.1, "C66": 22.6, "C14": -5.1, "C15": -6.0, "C16": -15.7, "C24": -9.0, "C25": 0.2, "C26": -7.8, "C34": -16.5, "C35": -0.5, "C36": -7.8, "C45": -3.2, "C46": 0.8, "C56": -8.1}, "density_g_per_cm3": 3.81, "hydrostatic_bulk_modulus_GPa": 30.4, "bulk_modulus_bounds_GPa": [30.4, 41.5], "shear_modulus_bounds_GPa": [25.6, 31.7], "universal_anisotropy_index": 1.6, "bulk_over_shear_modulus": 1.25, "young_moduli_along_x_y_z_GPa": [82.7, 68.0, 75.8], "linear_compressibilities_along_x_y_z_per_TPa": [10.3, 14.2, 8.52], "longitudinal_sound_speed_km_per_s": 4.41, "transverse_sound_speed_km_per_s": 2.74, "mean_sound_speed_km_per_s": 3.02, "debye_temperature_K": 385, "minimum_lattice_thermal_conductivity_W_per_m_K": 1.0}, "ground_state": {"method": "r²SCAN", "program": "dft", "energy_above_hull_meV_per_atom": 0, "magnetic_order": "none"}, "notes_on_the_results": {"notes": ["The crystal is so anisotropic that its polycrystal's bulk modulus, and what follows from that, is only a rough guide.", "The remaining notes are on the crystal's structure and ground state.", "Without spin–orbit coupling, a wide gap in r²SCAN of an oxide of Bi is typically within about 10% of the measured edge of absorption."]}, "run_times": {"this_property": ["r²SCAN relaxation in a fixed cell for the elastic constants, 13 runs (36 atoms, 48 k-points): from 34 s (5 steps) to 63 s (8 steps) on 16 vCPUs (AMD EPYC), summing to 11 min."]}}